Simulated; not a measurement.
{"formula": "GaAs", "space_group": "F-43m", "property": "relaxed structure and ground state", "method": {"name": "PBEsol", "program": "dft", "in_general": "The crystal is relaxed with density functional theory in a plane-wave PAW code, using PBEsol, a GGA functional, with spin. DFT starts from a learned potential's guess (PET-MAD or PET-OMat) where that lies near the starting structure, and from the starting structure too where the guess goes far. A few collinear magnetic orders are tried wherever a moment survives, and the relaxation keeps the starting symmetry unless such an order lowers it. All this is at 0 K, for perfectly ordered crystals, without zero-point energy, spin–orbit coupling, a Hubbard U or long-range dispersion forces."}, "structure": {"cell": {"a": 5.658}, "sites": [["Ga", "4a", 0, 0, 0], ["As", "4c", 0.25, 0.25, 0.25]], "relaxed_in": "PBEsol", "starting_structure": "a measured one from the Crystallography Open Database", "before_relaxation": {"space_group": "F-43m", "cell": {"a": 5.654}, "sites": [["Ga", "4a", 0, 0, 0], ["As", "4c", 0.25, 0.25, 0.25]]}}, "values": {"volume_Å3_per_atom": 22.65, "density_g_per_cm3": 5.3, "formation_energy_eV_per_atom": -0.317, "band_gap_eV": 0.42, "least_direct_gap_eV": 0.42, "magnetic_order": "none"}, "measured": ["Measured at an unlisted temperature: a = 5.654 Å (Wyckoff, Crystal Structures, volume 1, 1963; COD 9008845). The relaxed volume is 0.2% larger."], "notes_on_the_results": {"notes": ["Relaxed GaAs: space group F-43m, 2 atoms in the primitive cell, 22.65 Å³ per atom, 5.30 g/cm³", "Neighbours: Ga has 4 As at 2.45 Å [GaAs₄ tetrahedron]. As has 4 Ga at 2.45 Å.", "Formation energy: −0.317 eV per atom, from α-Ga (space group Cmce) and grey As (space group R-3m).", "Magnetism: no moments survive from a start with parallel spins.", "Band gap (PBEsol): 0.42 eV, direct, at Γ."]}, "run_times": {"this_calculation": ["PBEsol single point, 2 runs (2 atoms): 3 s (9×9×9 k-mesh) and 5 s (6×6×6 k-mesh, spin-polarised) on 4 vCPUs (Intel Xeon).", "PBEsol relaxation (2 atoms, 7×7×7 k-mesh, 4 steps): 3 s on 4 vCPUs (Intel Xeon).", "PBEsol single point with band energies, 3 runs (2 atoms, 8×8×8 k-mesh): from 1 s (bands at 9 k-points) to 4 s (bands at 11 k-points) on 4 vCPUs (Intel Xeon), summing to 7 s.", "Together these used 72 vCPU-seconds."]}}